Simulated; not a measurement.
{"formula": "K3Ag(SCN)4", "space_group": "P2_1/c", "property": "relaxed structure and formation energy", "method": {"name": "r²SCAN", "program": "dft", "known_error": "On compounds other than oxides and halides in our tests, it missed measured formation enthalpies by 0.06 eV per atom and volumes by 1.6% on average. Its competing phases and elements may have used any of our builds. Put on one zero, their energies agreed within 0.13 meV per atom in nine of ten, but about one magnetic run in fifty ended in another state."}, "notes": ["A learned potential took the relaxation's first steps, and DFT finished it. No distortion of lower symmetry was looked for, except any that an order of spins or orbitals brings, so the crystal may be unstable against one.", "The hull is built from a list of measured and predicted phases of these elements, in the same method. Most of those were relaxed by a learned potential and then loosely by DFT, which in a few left the potential's cell as it was.", "In our tests the cohesive energies of 22 transition metals missed by 0.4 eV per atom on average, and a compound carries its elements' errors in proportion.", "A label such as K1 counts that element's sites, in the structure's order.", "Our list of phases has no other structure of this formula, so none was compared.", "r²SCAN puts Cu's and Ag's filled d levels too high, so such a compound's gap is typically 0.6 to 1.1 eV too narrow, and can close."], "values": {"formation_energy_eV_per_atom": -0.347, "energy_above_hull_meV_per_atom": 108, "cohesive_energy_eV_per_atom": 4.52, "band_gap_eV": 4.08, "gap_is_direct": true, "least_direct_gap_eV": 4.08, "density_g_per_cm3": 2.17, "volume_Å3_per_atom": 21.91, "magnetic_order": "none", "dimensions_of_bonding": 3, "is_polar": false, "nearest_neighbours_Å": {"C–N": 1.17, "C–S": 1.64, "Ag–S": 2.56, "K–N": 2.74}, "neighbours": {"K1": "5 N at 2.85 to 2.92 Å and 2 S at 3.39 and 3.47 Å", "K2": "3 N (1 at 2.80, 1 at 2.82 and 1 at 2.93 Å) and 4 S at 3.27 to 3.58 Å [distorted KN₃S₄ pentagonal bipyramid]", "K3": "2 N at 2.74 and 2.77 Å (161° apart) and 6 S at 3.32 to 3.68 Å", "Ag": "4 S (1 at 2.56, 1 at 2.58 and 2 at 2.60 Å) [AgS₄ tetrahedron, angles 103 to 116°]", "C1, C2, C3 and C4": "1 N at 1.17 to 1.18 Å and 1 S at 1.64 to 1.65 Å (N–C–S 179 to 180°)", "N1 and N2": "1 C at 1.17 to 1.18 Å and 3 K at 2.82 to 2.93 Å", "N3 and N4": "1 C at 1.17 Å and 2 K at 2.74 to 2.88 Å", "S1, S2, S3 and S4": "1 C at 1.64 to 1.65 Å, 1 Ag at 2.56 to 2.60 Å (C–S–Ag 100 to 106°) and 3 K at 3.27 to 3.68 Å"}, "shortest_distances_of_other_pairs_Å": {"K–C": 3.32, "K–K": 3.91, "K–Ag": 3.99}, "lowest_mixture_of_other_formulas": [{"formula": "K2S3", "space_group": "Cmc2_1", "share_of_atoms": 0.312, "formation_energy_eV_per_atom": -0.955, "structure_is_from": "the Materials Project"}, {"formula": "N2", "space_group": "Pa-3", "share_of_atoms": 0.25, "formation_energy_eV_per_atom": -0.016, "structure_is_from": "the Materials Project"}, {"formula": "C", "share_of_atoms": 0.25}, {"formula": "KAgS", "space_group": "Pnma", "share_of_atoms": 0.188, "formation_energy_eV_per_atom": -0.81, "structure_is_by_analogy": true}], "energy_above_that_mixture_meV_per_atom": 108}, "measured": ["Measured at an unlisted temperature: a = 14.343 Å, b = 12.778 Å, c = 7.798 Å and β = 102.77° (Krautscheid and Gerber, Acta Crystallographica C, 2001; COD 2012092). The relaxed volume is 0.6% larger. In the measured cell, the relaxed fractional coordinates put every atom within 0.06 Å of its measured place.", "Measured: volume 21.78 Å³/atom (293 K, diffraction)."], "structure": {"cell": {"a": 14.398, "b": 12.788, "c": 7.824, "beta": 103.27}, "sites": [["K", "4e", 0.0199, 0.243, 0.0922], ["K", "4e", 0.1974, 0.0091, 0.8444], ["K", "4e", 0.4744, 0.7473, 0.9665], ["Ag", "4e", 0.277, 0.5136, 0.8666], ["C", "4e", 0.0404, 0.5285, 0.7596], ["C", "4e", 0.1889, 0.748, 0.6955], ["C", "4e", 0.2754, 0.226, 0.2091], ["C", "4e", 0.4426, 0.0314, 0.7334], ["N", "4e", 0.0122, 0.0868, 0.8303], ["N", "4e", 0.1266, 0.6973, 0.2149], ["N", "4e", 0.2195, 0.2072, 0.707], ["N", "4e", 0.493, 0.1032, 0.7766], ["S", "4e", 0.1122, 0.0543, 0.386], ["S", "4e", 0.2773, 0.6737, 0.667], ["S", "4e", 0.3537, 0.1315, 0.2119], ["S", "4e", 0.3726, 0.5706, 0.1761]], "relaxed_in": "r²SCAN", "before_relaxation": {"source": "a measured one from the Crystallography Open Database", "space_group": "P2_1/c", "cell": {"a": 14.343, "b": 12.778, "c": 7.798, "beta": 102.77}, "sites": [["K", "4e", 0.0215, 0.2436, 0.0887], ["K", "4e", 0.2003, 0.0087, 0.8497], ["K", "4e", 0.4737, 0.7477, 0.9655], ["Ag", "4e", 0.2786, 0.5134, 0.8685], ["C", "4e", 0.0396, 0.5282, 0.7585], ["C", "4e", 0.189, 0.7465, 0.695], ["C", "4e", 0.276, 0.2273, 0.2134], ["C", "4e", 0.4428, 0.0316, 0.7363], ["N", "4e", 0.0123, 0.0857, 0.829], ["N", "4e", 0.1278, 0.6994, 0.2155], ["N", "4e", 0.2205, 0.2077, 0.7119], ["N", "4e", 0.4914, 0.1026, 0.7783], ["S", "4e", 0.1121, 0.0556, 0.3831], ["S", "4e", 0.2784, 0.6724, 0.6647], ["S", "4e", 0.3554, 0.1329, 0.2142], ["S", "4e", 0.3727, 0.5713, 0.1774]]}}, "notes_on_the_results": {"notes": ["The formation energy is relative to bcc K, fcc Ag, graphite, N₂ molecules and orthorhombic S₈.", "The relaxed crystal is itself among the listed phases, one from the Materials Project, and the Materials Project or the COD lists a sample in its space group.", "No moments survive from a start with parallel spins.", "The band gap is direct, at Γ."]}, "run_times": {"relaxation_and_ground_state": ["The learned potential PET-MAD, first guess at the structure, which DFT may not use (64 atoms): 14 s on 4 vCPUs (Intel Xeon).", "r²SCAN single point (64 atoms, 12 k-points, spin-polarised): 4 s on one H100 GPU.", "r²SCAN single point (64 atoms, 36 k-points): 1.9 min on 4 vCPUs (Intel Xeon 6975P-C).", "r²SCAN relaxation (64 atoms, 12 k-points, 5 steps): 71 s on 4 vCPUs (Intel Xeon 6975P-C).", "r²SCAN single point with band energies (64 atoms, 12 k-points, bands at 56 k-points): 76 s on 16 vCPUs (AMD EPYC).", "r²SCAN single point with band energies (64 atoms, 12 k-points, bands at 5 k-points): 55 s on 4 vCPUs (Intel Xeon 6975P-C).", "Together these used 37 vCPU-minutes and 4 s of an H100."]}}